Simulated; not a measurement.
{"formula": "Sc3MoO6", "space_group": "R-3", "property": "barrier to an ion's migration", "of": {"ion": "Sc", "charge": 3, "mechanism": "interstitial", "path": "the easiest"}, "method": {"name": "a search for hops in the learned potential PET-OMat, which gave no path to be calculated in r²SCAN+U (U = 2.7 eV on Mo)", "program": "UPET 0.3.1 and ASE 3.30", "known_error": "For insulators' own interstitials we have compared only four barriers with measurements, and plain r²SCAN was 0.2 to 0.4 eV too low for F in three fluorites, and 0.06 for Ag in AgBr; none of those tests was on a magnet."}, "notes": ["Within one search, any second potential only recalculates the energies, with no atom moved, and its figures aren't given here.", "The remaining notes are on the crystal's structure and ground state.", "In r²SCAN+U, our DFT code puts Mo₂O₃, of which our lists have no measured sample, 0.2 eV per Mo below a mixture of Mo and MoO₂, with the metal at its fitted energy. VASP, whose U acts on other orbitals, puts it 0.1 eV above. So the energy of a reaction in which trivalent Mo changes its valence is unsure by a few tenths of an eV per Mo, which can bear on the energy above the hull.", "The gap in r²SCAN+U may be too narrow, but a U on Mo or W can also open a gap in a crystal that is really a metal.", "r²SCAN+U can choose the wrong magnetic order, or give one to a crystal that really has none."], "values": {"barrier_eV": null}, "structure": {"cell": {"a": 8.915, "c": 10.51}, "sites": [["Sc", "18f", 0.0404, 0.2658, 0.2083], ["Mo", "3a", 0, 0, 0], ["Mo", "3b", 0, 0, 0.5], ["O", "18f", 0.0213, 0.218, 0.4005], ["O", "18f", 0.0273, 0.1875, 0.8674]], "relaxed_in": "r²SCAN+U (U = 2.7 eV on Mo)", "starting_structure": "a calculated one from the Alexandria database"}, "ground_state": {"method": "r²SCAN+U", "program": "our DFT code", "energy_above_hull_meV_per_atom": 18, "magnetic_order": "antiferromagnetic"}, "notes_on_the_results": {"notes": ["No barrier is given, since in the learned potential PET-OMat the extra Sc takes a site of Mo and pushes that atom out, which would then move on in its place.", "The search ran in the learned potential PET-OMat, in a supercell of 80 atoms that repeats every 8.9 Å, with the crystal's lattice held. The interstitial and its saddles were then relaxed again in a cell of 320 atoms (17.4 Å), whose energies are given. The potential has no notion of charge.", "The interstitial can rest in several forms. The lowest turned up only along one of the paths, and is at (0.00, 0.00, 0.47), with 6 O at 2.03 to 2.26 Å and 1 Mo at 2.61 Å (1 atom of Mo has moved 2.2 Å). Form A, which is 0.90 eV higher, is at (0.00, 0.00, 0.30), with 6 O at 2.09 to 2.20 Å and 1 Mo at 2.40 Å. Form B, which is 1.17 eV higher, is at (0.28, 0.21, 0.32), with 6 O at 2.02 to 2.32 Å, 2 Mo at 2.96 to 3.00 Å and 4 Sc at 2.55 to 2.88 Å.", "Energies are counted from the interstitial's lowest form. The interstitial's lowest hops are one from form A to form B, in which 2 atoms move together, by 2.42 and 2.20 Å, with its saddle at 1.99 eV (2.50 in the smaller cell); one from form A to form B, of 2.25 Å, at 2.02 eV (2.75 in the smaller cell); one from form B to form B, in which 2 atoms move together, by 2.56 and 2.20 Å, at 2.24 eV; one from form A to form B, in which 2 atoms move, but not in step, by 2.56 and 2.42 Å, at 2.41 eV (2.97 in the smaller cell); one from form B to form B, of 3.90 Å, at 2.42 eV (2.97 in the smaller cell). Of 38 candidate hops, 25 were followed to a saddle, and 17 of those proved to be several hops in a row.", "As the potential relaxes them, without DFT, the hops that it followed to a saddle cross the crystal in the ab plane at 2.02 eV, which fails a check and may be far off. That figure doesn't count as a value. Halfway along, and roughly relaxed by the potential in the smaller cell, 2 hops whose saddles weren't reached lie at 2.19 eV and 2.34 eV. The search broke down there, so that is no result. Their bands had their highest images at 7.65 eV and 36.26 eV when given up, which is no result either. Every barrier, place, length and energy here, but the perfect crystal's, comes from structures that the learned potential relaxed and DFT didn't."]}, "run_times": {"this_property": ["The learned potential PET-OMat, relaxations and nudged elastic bands for an interstitial's hops, then single points of the smaller cell in MACE-MPA-0 (81 atoms, at least 25 paths, minima and saddles relaxed again with 321 atoms): 5.0 h on 16 vCPUs (AMD EPYC)."]}}